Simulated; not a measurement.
{"formula": "Sc2PdGa9", "space_group": "P4/mmm", "property": "plasma frequency and Fermi velocity", "method": {"name": "r²SCAN", "program": "The DFT code and BoltzTraP2 26.3.1", "known_error": "In our tests on 28 metals, its plasma frequencies missed the measured ones by 13% in the median and were mostly too high, most of all in the magnets Fe and FeSn, at 1.7 and 2.6 times the measured."}, "notes": ["BoltzTraP2 interpolated the bands from 676 irreducible k-points. The sums over the Fermi surface are at 300 K, without spin–orbit coupling. The plasma frequency is Drude's, unscreened. All electrons are taken to have one mean free path λ, which isn't calculated. Correlations that make electrons heavier are left out."], "values": {"plasma_frequency_eV": 5.03, "rms_fermi_velocity_1e5_m_per_s": 7.54, "resistivity_times_mean_free_path_1e-16_ohm_m2": 15.9, "lowest_plasma_frequency_eV": 4.33, "highest_plasma_frequency_eV": 5.35, "resistivity_times_mean_free_path_along_best_axis_1e-16_ohm_m2": 14.0, "resistivity_times_mean_free_path_along_worst_axis_1e-16_ohm_m2": 21.4}, "structure": {"cell": {"a": 4.045, "c": 12.138}, "sites": [["Sc", "2g", 0, 0, 0.3295], ["Pd", "1a", 0, 0, 0], ["Ga", "1c", 0.5, 0.5, 0], ["Ga", "2e", 0, 0.5, 0.5], ["Ga", "2h", 0.5, 0.5, 0.3365], ["Ga", "4i", 0, 0.5, 0.1545]], "relaxed_in": "r²SCAN", "starting_structure": "a calculated one from the Alexandria database"}, "ground_state": {"method": "r²SCAN", "program": "dft", "energy_above_hull_meV_per_atom": 76, "magnetic_order": "none"}, "notes_on_the_results": {"notes": ["The plasma frequency is 5.35 eV in the ab plane and 4.33 along c, with a root mean square of 5.03. On their own k-mesh, these sums have 0.28 states per eV and atom at the Fermi level.", "The resistivity times λ is 14.0 × 10⁻¹⁶ Ω m² in the ab plane and 21.4 along c, with a harmonic mean of 15.9."]}, "run_times": {"this_property": ["r²SCAN single point with band energies (12 atoms, 256 k-points, bands at 50 k-points): 29 s on 4 vCPUs (Intel Xeon).", "r²SCAN single point with band energies, 6 runs (12 atoms, 256 k-points): from 9 s (bands at 270 k-points) to 38 s (bands at 320 k-points) on 16 vCPUs, summing to 2.2 min.", "BoltzTraP2, band interpolation and Boltzmann transport, 4 runs (12 atoms, 6 bands): from 7 s (50 irreducible k-points) to 8 s (676 irreducible k-points) on 4 vCPUs (AMD EPYC), summing to 29 s.", "Together these used 39 vCPU-minutes."]}}